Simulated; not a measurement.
{"formula": "Li4CoSnO6", "space_group": "C2", "property": "altermagnetism and spin splitting", "method": {"name": "r²SCAN+U (U = 2.3 eV on Co)", "program": "dft", "known_error": "Its classing of a given order agreed with a second analysis for all 137 antiferromagnets in our tests, so it is as sure as the calculated order and structure."}, "notes": ["These values belong to the calculated collinear order, which may well not be the real one, and another order would have others.", "In the calculated order, spins are parallel out to 5.05 Å, and opposed in all of the Co–Co pairs at 5.08 Å and in half at 5.11 Å. The real crystal's pattern can be another.", "The values leave out spin–orbit coupling.", "The remaining notes are on the crystal's structure and ground state.", "In our tests on oxides, the gap in r²SCAN with a U missed measured ones by 0.5 eV on average, and was about as often too wide as too narrow.", "r²SCAN+U can choose the wrong magnetic order, or give one to a crystal that really has none."], "values": {"is_altermagnet": false, "largest_spin_moment_within_a_sphere_μB": 1.06}, "structure": {"cell": {"a": 5.081, "b": 8.876, "c": 5.049, "beta": 108.68}, "sites": [["Li", "2a", 0, 0, 0], ["Li", "2a", 0, 0.3223, 0], ["Li", "2a", 0, 0.6233, 0], ["Li", "2b", 0, 0.1513, 0.5], ["Co", "2b", 0, 0.4843, 0.5], ["Sn", "2b", 0, 0.8167, 0.5], ["O", "4c", 0.2205, 0.64, 0.7307], ["O", "4c", 0.2351, 0.4801, 0.2745], ["O", "4c", 0.2307, 0.3353, 0.7285]], "relaxed_in": "r²SCAN+U (U = 2.3 eV on Co)", "starting_structure": "a calculated one from the Open Quantum Materials Database"}, "ground_state": {"method": "r²SCAN+U", "program": "dft", "energy_above_hull_meV_per_atom": 19, "magnetic_order": "antiferromagnetic"}, "notes_on_the_results": {"notes": ["It isn't an altermagnet, since a translation takes one spin's atoms to the other's, which makes the two spins' bands the same at every k-point. None of the orders that were searched is one."]}}